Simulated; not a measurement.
{"formula": "FePt", "space_group": "Pmma", "property": "magnetic moments under pressure", "method": {"name": "r²SCAN, from cells of slightly less and more volume with the shape and atoms relaxed, at 0 K", "program": "dft", "known_error": "In our tests of r²SCAN on three strongly magnetic metals, the net moment's fall with pressure was within 12% of the measured one in two of them, but three times too small in YFe₂, and in 29 crystals whose d ln m/d ln V was 1 or more, another meta-GGA found no magnetic order in half, and typically differed by a factor of two in the rest."}, "notes": ["The values leave out spin–orbit coupling.", "The remaining notes are on the crystal's structure and ground state.", "r²SCAN puts the magnetic metals Cr, Fe and Co too low in energy beside many of their compounds, so one that has been made can seem unstable, most of all where that element is among its competing phases.", "r²SCAN can give a metal moments that are too large, or that the real one lacks, and can choose the wrong order."], "caution": "The crystal's structure or ground state is in some doubt; see the notes after the results.", "values": {"log_moment_slope_with_log_volume": 0.35, "hydrostatic_bulk_modulus_GPa": 211}, "measured": ["Measured on FePt (P4/mmm): bulk modulus 208.1 GPa (293 K, electromagnetic acoustic resonance)."], "structure": {"cell": {"a": 4.456, "b": 2.716, "c": 4.627}, "sites": [["Fe", "2e", 0.25, 0, 0.1864], ["Pt", "2f", 0.25, 0.5, 0.6902]], "relaxed_in": "r²SCAN", "starting_structure": "a calculated one from the Alexandria database"}, "ground_state": {"method": "r²SCAN", "program": "dft", "energy_above_hull_meV_per_atom": 40, "magnetic_order": "ferromagnetic"}, "notes_on_the_results": {"notes": ["With 2% less and more volume (steps of 0.02 in ln V), and the shape and atoms relaxed, in the same magnetic order, the pressure changes by +4.42 and −4.03 GPa, which is a bulk modulus of 211 GPa. Each 1% of volume changes a by 0.37%, b by 0.28% and c by 0.36%.", "The integral of the spin density's size, which is 1.99 μB per atom, changes by −0.72% when squeezed and by +0.67% when stretched, so d ln m/d ln V is 0.35. The net moment changes by −0.023 and +0.021 μB per formula unit.", "The remaining notes are on the crystal's structure and ground state.", "The crystal lies 40 meV per atom above another structure of this formula, a measured one (COD 1540807) in space group P4/mmm."]}, "run_times": {"this_property": ["r²SCAN relaxation in a fixed cell, 8 runs (4 atoms, 3,740 k-points, spin-polarised): from 17 s (1 step) to 32 s (4 steps) on 16 vCPUs (AMD EPYC), summing to 3.1 min."]}}